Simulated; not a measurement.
{"material": "GaAs₀.₁₂₅P₀.₆₂₅Sb₀.₂₅/Ge on Ge(110)", "family": "junctions between semiconductors of different families", "design": {"substrate": "Ge", "face": "110", "first": "GaAs0.125P0.625Sb0.25", "second": "Ge"}, "junction": "GaAs₀.₁₂₅P₀.₆₂₅Sb₀.₂₅/Ge on Ge(110)", "substrate": "Ge", "face": "110", "method": "VASP. Each layer is strained to the substrate's lattice and relaxed in r²SCAN+rVV10. Its band edges are HSE06's, plus the shift that spin–orbit coupling gives the valence edge in r²SCAN. A superlattice of the two, relaxed in r²SCAN, lines them up. An alloy's conduction edge is the centre of its lowest unfolded valley. Its valence edge comes from the centre of its cell's three top levels, split again by the standard three-band formula, with its parents' calculated splitting under this strain and the cell's own strength of spin–orbit coupling.", "check_against_measurements": {"summary": "Against 14 measured junctions between families, the barrier for holes missed by 0.38 eV on average and by up to 0.75. Ten have germanium or its tin alloy as one side, six of them from one laboratory, and all ten steps came out too large in size. Only two join a III–V to a II–VI, and both came out about 0.2 eV too small. The other two, with silicon and copper chloride, came out 0.6 eV too small, and silicon-rich layers were left out of these rules after that was seen. Ten were measured on (001), where the offset depends on the interface's make-up, and all were calculated on (110). Barriers for electrons missed by 0.34 on average, their changes were no better than predicting none, and the gaps weren't scored.", "properties": {"barrier for holes": {"bar": "missed, with values 0.38 eV off on average against a bar of 0.34, though its error in a change is 0.17 where predicting no change has 0.49", "least_change_taken_as_resolved": "0.65 eV"}}, "failed": {"barrier for electrons": "an error in a change of 0.34 eV, against a bar of 0.17 and 0.33 for predicting no change"}}, "limits": "The atoms are at rest and the interfaces abrupt. Each layer is taken as coherent and uniform, whether or not it could be grown so. This method's gaps are mostly too small, by up to about 0.3 eV in cubic III–V compounds, 0.5 in cubic II–VI ones and 0.9 in ZnO, so it can close a narrow gap that is really open. Real interfaces between families mix and dope each other, which is left out. Against the centre of the top levels in cells of 256 atoms, in r²SCAN without spin–orbit coupling, an alloy's valence edge was mostly within 0.04 eV, but up to 0.12 too low in alloys of very unlike anions, whose highest, partly localised level lay up to 0.18 above it. The small cell also mixes the valleys, so the conduction edge can lie 0.3 eV above the cell's lowest level, and is then uncertain by about 0.1.", "definition": "A barrier is the step in energy that a carrier meets in passing from the first layer into the second, as the mean of the superlattice's two interfaces. For electrons it is the second layer's conduction edge less the first's, and for holes the first layer's valence edge less the second's.", "barriers_eV": {"HSE06": {"electrons": -0.353, "holes": -0.49}, "HSE06 with spin–orbit coupling": {"electrons": -0.353, "holes": -0.482}}, "alignment_as_calculated": "of type I, with both carriers in the second layer, though its smaller barrier is near enough to zero for the method's error to change the type", "first_layer": {"material": "GaAs0.125P0.625Sb0.25", "cell": "one special quasirandom structure of 32 atoms", "unstrained_a_by_Vegards_law_A": 5.631, "mean_strain_in_plane_percent": 0.34, "strain_along_growth_axis_percent": -0.26, "mean_tensile_stress_in_plane_GPa": 0.6, "mean_bond_lengths_A": {"Ga–As": 2.457, "Ga–P": 2.387, "Ga–Sb": 2.584}, "band_gap_eV": {"HSE06": 1.654, "HSE06 with spin–orbit coupling": 1.551}, "HSE06_valleys_above_conduction_edge_eV": {"Γ": [0.0], "L": [0.0, 0.01, 0.05, 0.05], "Δ": [0.08, 0.09, 0.01], "X": [0.14, 0.16, 0.07]}, "splitting_of_top_two_valence_bands_from_its_parents_under_this_strain_eV": 0.025, "small_cells_own_highest_level_above_the_valence_edge_eV": 0.183, "structure_before_relaxing": {"cell_A": [[7.99, 0.0, 0.0], [0.0, 11.3, 0.0], [0.0, 0.0, 7.947]], "symbols": ["Ga", "As", "Ga", "P", "Ga", "P", "Ga", "P", "Ga", "P", "Ga", "Sb", "Ga", "P", "Ga", "As", "Ga", "Sb", "Ga", "P", "Ga", "Sb", "Ga", "P", "Ga", "Sb", "Ga", "P", "Ga", "P", "Ga", "P"], "positions_A": [[0.0, 0.0, 0.993], [0.0, 1.412, 2.98], [1.998, 2.825, 2.98], [1.998, 4.238, 0.993], [0.0, 0.0, 4.967], [0.0, 1.412, 6.954], [1.998, 2.825, 6.954], [1.998, 4.238, 4.967], [0.0, 5.65, 0.993], [0.0, 7.062, 2.98], [1.998, 8.475, 2.98], [1.998, 9.888, 0.993], [0.0, 5.65, 4.967], [0.0, 7.062, 6.954], [1.998, 8.475, 6.954], [1.998, 9.888, 4.967], [3.995, 0.0, 0.993], [3.995, 1.412, 2.98], [5.993, 2.825, 2.98], [5.993, 4.238, 0.993], [3.995, 0.0, 4.967], [3.995, 1.412, 6.954], [5.993, 2.825, 6.954], [5.993, 4.238, 4.967], [3.995, 5.65, 0.993], [3.995, 7.062, 2.98], [5.993, 8.475, 2.98], [5.993, 9.888, 0.993], [3.995, 5.65, 4.967], [3.995, 7.062, 6.954], [5.993, 8.475, 6.954], [5.993, 9.888, 4.967]]}, "structure_after_relaxing": {"cell_A": [[7.99, 0.0, 0.0], [0.0, 11.3, 0.0], [0.0, 0.0, 7.943]], "symbols": ["Ga", "As", "Ga", "P", "Ga", "P", "Ga", "P", "Ga", "P", "Ga", "Sb", "Ga", "P", "Ga", "As", "Ga", "Sb", "Ga", "P", "Ga", "Sb", "Ga", "P", "Ga", "Sb", "Ga", "P", "Ga", "P", "Ga", "P"], "positions_A": [[-0.113, 0.123, 0.923], [-0.038, 1.473, 2.993], [1.904, 2.97, 2.973], [1.936, 4.291, 0.959], [-0.054, 0.038, 5.034], [-0.044, 1.479, 6.932], [1.839, 2.905, 6.949], [1.937, 4.286, 4.991], [-0.012, 5.695, 0.982], [-0.042, 7.008, 2.993], [1.823, 8.4, 3.071], [1.955, 9.856, 0.969], [-0.025, 5.677, 4.974], [-0.017, 7.013, 6.935], [1.991, 8.272, 6.879], [1.931, 9.837, 5.008], [4.17, -0.136, 0.996], [4.017, 1.452, 2.998], [6.068, 3.016, 2.994], [6.042, 4.294, 0.962], [4.045, -0.21, 4.968], [4.011, 1.451, 6.936], [6.124, 2.949, 6.934], [6.045, 4.295, 4.995], [3.996, 5.554, 0.861], [4.015, 7.038, 2.987], [6.149, 8.544, 2.979], [6.096, 9.838, 0.961], [4.01, 5.53, 5.086], [4.03, 7.007, 6.929], [6.034, 8.419, 6.941], [6.061, 9.837, 4.991]]}}, "second_layer": {"material": "Ge", "cell": "four atoms", "unstrained_a_by_Vegards_law_A": 5.65, "mean_strain_in_plane_percent": 0.0, "strain_along_growth_axis_percent": -0.0, "mean_tensile_stress_in_plane_GPa": -0.1, "mean_bond_lengths_A": {"Ge–Ge": 2.447}, "band_gap_eV": {"HSE06": 0.812, "HSE06 with spin–orbit coupling": 0.716}, "HSE06_valleys_above_conduction_edge_eV": {"L": [-0.0, -0.0, 0.0, 0.0], "Γ": [0.09], "Δ": [0.24, 0.24, 0.24], "X": [0.44, 0.44, 0.44]}, "r2SCAN_splitting_of_top_two_valence_bands_eV": 0.0, "structure_before_relaxing": {"cell_A": [[3.995, 0.0, 0.0], [0.0, 5.65, 0.0], [0.0, 0.0, 3.995]], "symbols": ["Ge", "Ge", "Ge", "Ge"], "positions_A": [[0.0, 0.0, 0.999], [0.0, 1.412, 2.996], [1.998, 2.825, 2.996], [1.998, 4.238, 0.999]]}, "structure_after_relaxing": {"cell_A": [[3.995, 0.0, 0.0], [0.0, 5.65, 0.0], [0.0, 0.0, 3.995]], "symbols": ["Ge", "Ge", "Ge", "Ge"], "positions_A": [[0.0, 0.0, 0.999], [0.0, 1.412, 2.996], [1.998, 2.825, 2.996], [1.998, 4.238, 0.999]]}}, "superlattice_before_relaxing": {"cell_A": [[7.99, 0.0, 0.0], [0.0, 11.3, 0.0], [0.0, 0.0, 31.866]], "symbols": ["Ga", "As", "Ga", "P", "Ga", "P", "Ga", "P", "Ga", "P", "Ga", "Sb", "Ga", "P", "Ga", "As", "Ga", "Sb", "Ga", "P", "Ga", "Sb", "Ga", "P", "Ga", "Sb", "Ga", "P", "Ga", "P", "Ga", "P", "Ga", "As", "Ga", "P", "Ga", "P", "Ga", "P", "Ga", "P", "Ga", "Sb", "Ga", "P", "Ga", "As", "Ga", "Sb", "Ga", "P", "Ga", "Sb", "Ga", "P", "Ga", "Sb", "Ga", "P", "Ga", "P", "Ga", "P", "Ge", "Ge", "Ge", "Ge", "Ge", "Ge", "Ge", "Ge", "Ge", "Ge", "Ge", "Ge", "Ge", "Ge", "Ge", "Ge", "Ge", "Ge", "Ge", "Ge", "Ge", "Ge", "Ge", "Ge", "Ge", "Ge", "Ge", "Ge", "Ge", "Ge", "Ge", "Ge", "Ge", "Ge", "Ge", "Ge", "Ge", "Ge", "Ge", "Ge", "Ge", "Ge", "Ge", "Ge", "Ge", "Ge", "Ge", "Ge", "Ge", "Ge", "Ge", "Ge", "Ge", "Ge", "Ge", "Ge", "Ge", "Ge", "Ge", "Ge", "Ge", "Ge", "Ge", "Ge"], "positions_A": [[7.877, 0.123, 0.923], [7.952, 1.473, 2.993], [1.904, 2.97, 2.973], [1.936, 4.291, 0.959], [7.936, 0.038, 5.034], [7.946, 1.479, 6.932], [1.839, 2.905, 6.949], [1.937, 4.286, 4.991], [7.978, 5.695, 0.982], [7.948, 7.008, 2.993], [1.823, 8.4, 3.071], [1.955, 9.856, 0.969], [7.966, 5.677, 4.974], [7.974, 7.013, 6.935], [1.991, 8.272, 6.879], [1.931, 9.837, 5.008], [4.17, 11.164, 0.996], [4.017, 1.452, 2.998], [6.068, 3.016, 2.994], [6.042, 4.294, 0.962], [4.045, 11.09, 4.968], [4.011, 1.451, 6.936], [6.124, 2.949, 6.934], [6.045, 4.295, 4.995], [3.996, 5.554, 0.861], [4.015, 7.038, 2.987], [6.149, 8.544, 2.979], [6.096, 9.838, 0.961], [4.01, 5.53, 5.086], [4.03, 7.007, 6.929], [6.034, 8.419, 6.941], [6.061, 9.837, 4.991], [7.877, 0.123, 8.865], [7.952, 1.473, 10.936], [1.904, 2.97, 10.916], [1.936, 4.291, 8.902], [7.936, 0.038, 12.977], [7.946, 1.479, 14.875], [1.839, 2.905, 14.892], [1.937, 4.286, 12.934], [7.978, 5.695, 8.925], [7.948, 7.008, 10.936], [1.823, 8.4, 11.013], [1.955, 9.856, 8.911], [7.966, 5.677, 12.917], [7.974, 7.013, 14.878], [1.991, 8.272, 14.822], [1.931, 9.837, 12.951], [4.17, 11.164, 8.939], [4.017, 1.452, 10.941], [6.068, 3.016, 10.937], [6.042, 4.294, 8.905], [4.045, 11.09, 12.911], [4.011, 1.451, 14.879], [6.124, 2.949, 14.877], [6.045, 4.295, 12.938], [3.996, 5.554, 8.804], [4.015, 7.038, 10.93], [6.149, 8.544, 10.922], [6.096, 9.838, 8.904], [4.01, 5.53, 13.029], [4.03, 7.007, 14.872], [6.034, 8.419, 14.884], [6.061, 9.837, 12.934], [7.99, 0.0, 16.884], [7.99, 1.412, 18.882], [1.998, 2.825, 18.882], [1.998, 4.238, 16.884], [7.99, 0.0, 20.88], [7.99, 1.412, 22.877], [1.998, 2.825, 22.877], [1.998, 4.238, 20.88], [7.99, 0.0, 24.875], [7.99, 1.412, 26.872], [1.998, 2.825, 26.872], [1.998, 4.238, 24.875], [7.99, 0.0, 28.87], [7.99, 1.412, 30.867], [1.998, 2.825, 30.867], [1.998, 4.238, 28.87], [7.99, 5.65, 16.884], [7.99, 7.062, 18.882], [1.998, 8.475, 18.882], [1.998, 9.888, 16.884], [7.99, 5.65, 20.88], [7.99, 7.062, 22.877], [1.998, 8.475, 22.877], [1.998, 9.888, 20.88], [7.99, 5.65, 24.875], [7.99, 7.062, 26.872], [1.998, 8.475, 26.872], [1.998, 9.888, 24.875], [7.99, 5.65, 28.87], [7.99, 7.062, 30.867], [1.998, 8.475, 30.867], [1.998, 9.888, 28.87], [3.995, 0.0, 16.884], [3.995, 1.412, 18.882], [5.993, 2.825, 18.882], [5.993, 4.238, 16.884], [3.995, 0.0, 20.88], [3.995, 1.412, 22.877], [5.993, 2.825, 22.877], [5.993, 4.238, 20.88], [3.995, 0.0, 24.875], [3.995, 1.412, 26.872], [5.993, 2.825, 26.872], [5.993, 4.238, 24.875], [3.995, 0.0, 28.87], [3.995, 1.412, 30.867], [5.993, 2.825, 30.867], [5.993, 4.238, 28.87], [3.995, 5.65, 16.884], [3.995, 7.062, 18.882], [5.993, 8.475, 18.882], [5.993, 9.888, 16.884], [3.995, 5.65, 20.88], [3.995, 7.062, 22.877], [5.993, 8.475, 22.877], [5.993, 9.888, 20.88], [3.995, 5.65, 24.875], [3.995, 7.062, 26.872], [5.993, 8.475, 26.872], [5.993, 9.888, 24.875], [3.995, 5.65, 28.87], [3.995, 7.062, 30.867], [5.993, 8.475, 30.867], [5.993, 9.888, 28.87]]}, "superlattice_after_relaxing": {"cell_A": [[7.99, 0.0, 0.0], [0.0, 11.3, 0.0], [0.0, 0.0, 31.866]], "symbols": ["Ga", "As", "Ga", "P", "Ga", "P", "Ga", "P", "Ga", "P", "Ga", "Sb", "Ga", "P", "Ga", "As", "Ga", "Sb", "Ga", "P", "Ga", "Sb", "Ga", "P", "Ga", "Sb", "Ga", "P", "Ga", "P", "Ga", "P", "Ga", "As", "Ga", "P", "Ga", "P", "Ga", "P", "Ga", "P", "Ga", "Sb", "Ga", "P", "Ga", "As", "Ga", "Sb", "Ga", "P", "Ga", "Sb", "Ga", "P", "Ga", "Sb", "Ga", "P", "Ga", "P", "Ga", "P", "Ge", "Ge", "Ge", "Ge", "Ge", "Ge", "Ge", "Ge", "Ge", "Ge", "Ge", "Ge", "Ge", "Ge", "Ge", "Ge", "Ge", "Ge", "Ge", "Ge", "Ge", "Ge", "Ge", "Ge", "Ge", "Ge", "Ge", "Ge", "Ge", "Ge", "Ge", "Ge", "Ge", "Ge", "Ge", "Ge", "Ge", "Ge", "Ge", "Ge", "Ge", "Ge", "Ge", "Ge", "Ge", "Ge", "Ge", "Ge", "Ge", "Ge", "Ge", "Ge", "Ge", "Ge", "Ge", "Ge", "Ge", "Ge", "Ge", "Ge", "Ge", "Ge", "Ge", "Ge"], "positions_A": [[7.857, 0.076, 0.978], [7.95, 1.394, 3.056], [1.905, 2.876, 3.025], [1.961, 4.207, 1.03], [7.936, -0.043, 5.07], [7.946, 1.4, 6.959], [1.837, 2.828, 6.952], [1.934, 4.218, 5.014], [7.987, 5.619, 1.0], [7.943, 6.93, 3.015], [1.829, 8.315, 3.053], [1.971, 9.861, 0.987], [7.967, 5.613, 5.002], [7.973, 6.947, 6.957], [1.991, 8.206, 6.891], [1.929, 9.754, 5.002], [4.168, 11.222, 0.85], [4.015, 1.366, 2.977], [6.063, 2.925, 3.029], [6.025, 4.216, 1.002], [4.045, 11.004, 4.953], [4.007, 1.368, 6.931], [6.12, 2.868, 6.94], [6.044, 4.227, 5.012], [3.993, 5.485, 0.885], [4.013, 6.949, 3.021], [6.131, 8.461, 3.001], [6.058, 9.83, 1.022], [4.007, 5.457, 5.124], [4.026, 6.938, 6.96], [6.029, 8.345, 6.95], [6.062, 9.757, 5.005], [7.875, 0.047, 8.888], [7.946, 1.411, 10.945], [1.9, 2.9, 10.888], [1.938, 4.216, 8.89], [7.938, -0.05, 12.963], [7.981, 1.37, 14.869], [1.843, 2.847, 14.819], [1.931, 4.214, 12.884], [7.98, 5.615, 8.933], [7.944, 6.93, 10.942], [1.824, 8.312, 11.035], [1.955, 9.783, 8.935], [7.976, 5.615, 12.933], [7.987, 7.012, 14.881], [1.992, 8.343, 14.957], [1.925, 9.757, 12.966], [4.168, 11.1, 8.958], [4.018, 1.387, 10.976], [6.065, 2.959, 10.93], [6.039, 4.221, 8.9], [4.048, 10.978, 12.927], [3.996, 1.37, 14.875], [6.138, 2.848, 14.859], [6.05, 4.218, 12.939], [3.995, 5.48, 8.828], [4.019, 6.954, 10.965], [6.148, 8.463, 10.895], [6.089, 9.769, 8.898], [3.999, 5.447, 13.073], [3.999, 6.992, 14.886], [6.003, 8.382, 14.855], [6.069, 9.75, 12.885], [7.99, 0.035, 16.84], [7.992, 1.496, 18.826], [1.998, 2.919, 18.836], [1.973, 4.29, 16.794], [7.991, 0.086, 20.842], [7.99, 1.499, 22.849], [2.0, 2.91, 22.88], [2.002, 4.305, 20.862], [7.994, 0.084, 24.849], [7.999, 1.481, 26.862], [2.002, 2.905, 26.901], [1.997, 4.323, 24.889], [7.994, 0.088, 28.878], [7.96, 1.488, 30.887], [1.991, 2.866, 30.931], [2.011, 4.32, 28.92], [7.986, 5.729, 16.878], [7.991, 7.147, 18.877], [1.984, 8.56, 18.905], [1.984, 9.871, 16.862], [7.989, 5.709, 20.855], [7.99, 7.134, 22.851], [1.996, 8.549, 22.862], [2.0, 9.976, 20.885], [7.991, 5.739, 24.865], [7.998, 7.147, 26.866], [1.998, 8.572, 26.844], [1.996, 9.967, 24.847], [7.984, 5.717, 28.851], [7.979, 7.05, 30.886], [1.996, 8.402, 30.719], [2.008, 9.971, 28.847], [3.993, -0.057, 17.029], [3.994, 1.493, 18.905], [5.993, 2.913, 18.847], [6.015, 4.291, 16.819], [3.995, 0.094, 20.9], [3.999, 1.5, 22.887], [5.994, 2.912, 22.876], [5.99, 4.304, 20.863], [3.996, 0.073, 24.86], [3.994, 1.485, 26.844], [5.996, 2.886, 26.875], [5.999, 4.319, 24.881], [3.997, 0.111, 28.851], [4.03, 1.473, 30.874], [6.001, 2.925, 30.866], [5.988, 4.327, 28.855], [3.998, 5.694, 16.857], [3.992, 7.15, 18.843], [6.004, 8.557, 18.873], [6.003, 9.874, 16.816], [3.997, 5.725, 20.839], [3.998, 7.138, 22.841], [5.997, 8.556, 22.873], [5.99, 9.973, 20.873], [4.0, 5.733, 24.846], [3.993, 7.154, 26.833], [5.997, 8.56, 26.9], [5.999, 9.965, 24.884], [4.01, 5.744, 28.82], [4.021, 7.046, 30.871], [6.013, 8.509, 30.903], [5.989, 9.979, 28.916]]}, "run_times": ["r²SCAN+rVV10 relaxation of a strained layer in VASP, 2 runs (4 to 32 atoms): 65 to 1,579 s each on 16 vCPUs (AMD EPYC, Intel Xeon).", "r²SCAN and HSE06 levels of a strained layer in VASP, 2 runs (4 to 32 atoms): 246 to 1,953 s each on 16 vCPUs (AMD EPYC, Intel Xeon).", "r²SCAN levels of a strained layer, without and with spin–orbit coupling, in VASP, 2 runs (4 to 32 atoms): 62 to 944 s each on 16 vCPUs (AMD EPYC, Intel Xeon).", "r²SCAN relaxation of the superlattice in VASP (128 atoms): 3,419 s on 60 vCPUs (AMD EPYC)."]}